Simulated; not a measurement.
{"formula": "BiZn2VO6", "space_group": "P-1", "property": "point defect", "of": {"defect": "N on O's site", "site": ["O", "2i", 0.4448, 0.6222, 0.1944]}, "method": {"name": "DD-RSH-CAM supercell at one k-point, with the atoms held where r²SCAN left them after a search in PBEsol, and corrected for its size", "program": "VASP 6.6.1, with our DFT code for the band gap and the permittivities, and pydefect 0.10.1 for the correction", "known_error": "Four deep acceptors' levels were 0.4 to 1.2 eV deeper than measured."}, "notes": ["Only the nearest neighbours are listed, so longer bonds may be left out."], "caution": "Some of these results are doubtful; see the notes after them.", "values": {"host_band_gap_eV": 5.18, "stable_charges": [1, 0, -1], "transition_levels": [{"charges": "+1/0", "above_valence_band_eV": 0.74, "below_conduction_band_eV": 4.43}, {"charges": "0/-1", "above_valence_band_eV": 2.08, "below_conduction_band_eV": 3.09}]}, "structure": {"cell": {"a": 5.725, "b": 6.863, "c": 6.897, "alpha": 80.32, "beta": 79.11, "gamma": 80.56}, "sites": [["Bi", "2i", 0.2157, 0.2963, 0.2147], ["Zn", "2i", 0.2762, 0.9082, 0.5885], ["Zn", "2i", 0.2792, 0.3876, 0.6719], ["V", "2i", 0.2284, 0.8052, 0.1148], ["O", "2i", 0.009, 0.3131, 0.8941], ["O", "2i", 0.135, 0.6605, 0.6209], ["O", "2i", 0.1393, 0.9848, 0.279], ["O", "2i", 0.3373, 0.9058, 0.8823], ["O", "2i", 0.3581, 0.1904, 0.494], ["O", "2i", 0.4448, 0.6222, 0.1944]], "relaxed_in": "r²SCAN", "starting_structure": "a calculated one from the Materials Project"}, "ground_state": {"method": "r²SCAN", "program": "our DFT code", "energy_above_hull_meV_per_atom": 3, "magnetic_order": "none"}, "notes_on_the_results": {"notes": ["Charges from +1 to −1 were calculated, in a supercell of 80 atoms whose images lie 10.5 Å apart. There, at one mean-value k-point, away from Γ, VASP relaxed eleven defect structures with PBEsol, and then, with r²SCAN, the best at each charge that the defect held. A relaxation stops, often at its first step in the second functional, once it is predicted to gain under 4 meV more in the first or 8 meV in the second, and that gain is counted. One that runs out of steps may have up to 50 meV left. The size correction (after Kumagai and Oba) uses a static permittivity of 12.7 to 18.4 by axis. Of three sites it is on the one that is lowest at a charge of −1, by 0.20 and 0.21 eV in PBEsol. Its other charges were started only there, and on another site its levels may differ. Of the six sites that O has, only three were calculated.", "VASP then ran DD-RSH-CAM on four of the defect's structures and on the perfect cell, with the atoms held. Those are the states that were stable in r²SCAN or might become so, and the hybrid hasn't tested any other charge. The valence-band top is the perfect cell's highest level, moved by r²SCAN's step from its k-point to the true top, and the gap of 5.2 eV is DD-RSH-CAM's by our DFT code. These values leave out spin–orbit coupling, which narrows the ground state's gap by 0.03 eV. DD-RSH-CAM's share of exact exchange falls from 100% at short range to 22% at long range, which is the inverse of the crystal's electronic permittivity, and is half way between at 0.4 Å. Where a band edge is made of d levels whose shell isn't full, DD-RSH-CAM's gap can be far too wide: by 1 to 3 eV in the monoxides from MnO to NiO (Liu et al., 2020, J. Phys.: Condens. Matter 32, 015502). In our tests it is 0.7 eV too wide in TiO₂, whose shell is empty, and in LiCoO₂, whose cobalt has no moment, it is 6.5 eV where HSE06 gives 4.2.", "As the Fermi level rises through the gap, the defect's charge goes from +1 to 0, then −1. (+1/0) lies 0.74 eV above the valence-band top and 4.43 eV below the conduction-band bottom. (0/−1) lies 2.08 eV above the valence-band top and 3.09 eV below the conduction-band bottom.", "Counting from the valence-band top, the study from r²SCAN's energies, in HSE06's gap of 4.0 eV, has (+1/0) at 0.65 eV; (0/−1) at 1.27 eV. That puts (+1/0) 3.40 eV and (0/−1) 2.78 eV below HSE06's conduction-band bottom.", "At a charge of −1, it has 1 V at 1.71 Å and 1 Zn at 1.92 Å, where O had 1 V at 1.71 Å and 1 Zn at 1.96 Å. At a charge of 0, with one unpaired electron and 61% of the atoms' spin on one N, it has 1 V at 1.80 Å and 1 Zn at 1.95 Å, where O had 1 V at 1.71 Å and 1 Zn at 1.96 Å. At a charge of +1, it has 1 V at 1.82 Å, 1 Zn at 2.01 Å and 1 Bi at 2.22 Å, where O had 1 V at 1.71 Å and 1 Zn at 1.96 Å, and lies 0.4 Å off the site.", "At a charge of −1, DD-RSH-CAM leaves a force of 1.9 eV/Å, net of any in the perfect cell, on an atom, so that state might gain up to some tenths of an eV by relaxing.", "The remaining notes are on the crystal's structure and ground state.", "Without spin–orbit coupling, a wide gap in r²SCAN of an oxide of Bi is typically within about 10% of the measured edge of absorption."]}, "run_times": {"this_property": ["Our DFT code, r²SCAN DFPT permittivity and Born charges with their ground state (20 atoms, 36 k-points, further k-points of its own for the field's response): 16 s on 16 vCPUs (AMD EPYC).", "Our DFT code, RPA@r²SCAN dielectric matrix at one q-point with its ground state (20 atoms, 2 k-points, 1,084 empty bands, 150 eV screening cutoff): 25 s on 16 vCPUs (AMD EPYC).", "Our DFT code, DD-RSH-CAM single point (20 atoms, 30 k-points): 1.8 min on 16 vCPUs (AMD EPYC).", "Our DFT code, DD-RSH-CAM's screened stand-in single point with band energies (20 atoms, 30 k-points, bands at 5 k-points): 2.1 min on 16 vCPUs (AMD EPYC).", "Our DFT code, r²SCAN single point (20 atoms, 36 k-points): 10 s on 4 vCPUs (Intel Xeon Platinum 8488C).", "Our DFT code, HSE06 single point with band energies (20 atoms, 30 k-points, bands at 5 k-points): 3.4 min on 16 vCPUs (Intel Xeon).", "Our DFT code, r²SCAN single point with band energies (20 atoms, 80 k-points, bands at 4 k-points): 7 s on 16 vCPUs (Intel Xeon).", "Our DFT code, r²SCAN DFPT Γ-point phonons, permittivity and Born charges with their ground state (20 atoms, 36 k-points, further k-points of its own for the field's response): 37 s on 16 vCPUs (AMD EPYC).", "pydefect, finite-size charge corrections, 19 runs: 2 to 4 s each on 4 vCPUs, summing to 43 s.", "Its runs, timed or not, include those on the perfect crystal, and the semilocal search for the defect's structures."]}}